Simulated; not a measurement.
{"formula": "C10H7Br2NO2", "space_group": "P-1", "property": "band gap", "method": {"name": "HSE06, without phonons or spin–orbit coupling, but for the values that name the coupling", "program": "dft", "known_error": "In our tests on crystals of molecules or rare-gas atoms, HSE06's gap was 2 to 4.6 eV narrower than our G₀W₀'s and 3.8 narrower than one measured band gap, though 0.3 above one edge of absorption."}, "notes": ["Coordinates of k are in the reciprocal axes of the conventional cell."], "structure": {"cell": {"a": 7.059, "b": 7.234, "c": 10.875, "alpha": 89.67, "beta": 98.34, "gamma": 112.78}, "sites": [["C", "2i", 0.0472, 0.242, 0.4842], ["C", "2i", 0.0594, 0.1883, 0.3642], ["C", "2i", 0.0899, 0.6891, 0.3525], ["C", "2i", 0.1136, 0.3329, 0.6864], ["C", "2i", 0.1154, 0.852, 0.7247], ["C", "2i", 0.1354, 0.7476, 0.4827], ["C", "2i", 0.2278, 0.6512, 0.2797], ["C", "2i", 0.2812, 0.5698, 0.0823], ["C", "2i", 0.2964, 0.8386, 0.6944], ["C", "2i", 0.309, 0.7889, 0.5739], ["H", "2i", 0.198, 0.1773, 0.3394], ["H", "2i", 0.2065, 0.3765, 0.7774], ["H", "2i", 0.189, 0.5272, 0.9902], ["H", "2i", 0.3421, 0.2975, 0.5986], ["H", "2i", 0.3278, 0.45, 0.1177], ["H", "2i", 0.4182, 0.7077, 0.0804], ["H", "2i", 0.4493, 0.7793, 0.5517], ["O", "2i", 0.1469, 0.6037, 0.1592], ["O", "2i", 0.4014, 0.6591, 0.3221], ["N", "2i", 0.1945, 0.2924, 0.5896], ["Br", "2i", 0.1042, 0.9287, 0.889], ["Br", "2i", 0.4697, 0.1185, 0.1822]], "relaxed_in": "r²SCAN+rVV10", "starting_structure": "a measured one from the Crystallography Open Database"}, "values": {"band_gap_eV": 4.08, "gap_type": "direct", "valence_top_at": "zone-boundary point k = (0.5, −0.5, 0)", "conduction_bottom_at": "zone-boundary point k = (0.5, −0.5, 0)", "least_direct_gap_eV": 4.08, "band_gap_with_spin_orbit_eV": 4.08}, "ground_state": {"method": "r²SCAN+rVV10", "program": "dft", "energy_above_hull_meV_per_atom": 273, "band_gap_eV": 3.34, "magnetic_order": "none"}, "notes_on_the_results": {"notes": ["Spin–orbit coupling doesn't change the gap in r²SCAN on this structure, and so is taken not to change HSE06's."]}, "run_times": {"this_property": ["HSE06 single point with band energies (44 atoms, 12 k-points, bands at 7 k-points): 33 s on 16 vCPUs (Intel Xeon).", "r²SCAN single point, 2 runs (44 atoms): 7 s (24 k-points) and 12 s (80 k-points) on 16 vCPUs.", "r²SCAN single point with band energies, 3 runs (44 atoms, 24 k-points): from 11 s (bands at 45 k-points) to 16 s (bands at 87 k-points) on 16 vCPUs (AMD EPYC), summing to 38 s.", "r²SCAN+SOC single point with band energies (44 atoms, 24 k-points, with a search for the band edges over many further k-points): 15 s on 16 vCPUs (AMD EPYC).", "Together these used 28 vCPU-minutes.", "Of these, the runs added for a study of the band edges with spin–orbit coupling (methods run: r²SCAN, r²SCAN+SOC) used 19 vCPU-minutes.", "A calculation may also rest on runs that weren't added for it."]}}